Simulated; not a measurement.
{"formula": "Cs2PaBr5Cl", "space_group": "I4mm", "property": "effective masses", "method": {"name": "r²SCAN+rVV10 without spin–orbit coupling or phonons, as the bare bands' conductivity masses, averaged over each edge's carriers at 300 K", "program": "The DFT code and BoltzTraP2 26.3.1"}, "notes": ["A carrier's mass is the harmonic mean over directions.", "The distance to the next band is the least at one k-point, among the states within 0.1 eV of the edge.", "A density-of-states mass is that of one band with both spins which would hold as many carriers.", "The moments are held in their order, which a real crystal may have lost at 300 K. Another order, even of nearly the same energy, can halve or double a heavy mass.", "Values are capped at 50 mₑ. A heavier mass is only rough, and the interpolation's noise can make it far too light.", "In reality an actinide's 5f bands are much changed by spin–orbit coupling and by correlation, which are left out, so the figures for any edge that is made of them are only a rough guide.", "Coordinates of k are in the reciprocal axes of the conventional cell.", "The remaining notes are on the crystal's structure and ground state.", "Few compounds of Pa have been made, so a missing competing phase is likelier than usual.", "A partly filled 5f shell has several states in r²SCAN, and a calculation can end in one that is up to 0.1 eV per atom above the lowest, with another gap and another ranking of the magnetic orders.", "r²SCAN puts the filled 5f levels of protactinium too high and the empty ones too low, so the real gap may be much wider than r²SCAN's, as it was by 1.5 to 2 eV in our tests of three dioxides.", "With spin–orbit coupling a gap in r²SCAN+rVV10 is usually too narrow, so it needn't be nearer the real one than the gap without.", "r²SCAN+rVV10 can choose the wrong magnetic order, or give one to a crystal that really has none."], "caution": "Some of these results are doubtful; see the notes after them.", "structure": {"cell": {"a": 7.785, "c": 10.9}, "sites": [["Cs", "4b", 0, 0.5, 0], ["Pa", "2a", 0, 0, 0.2478], ["Br", "2a", 0, 0, 0.5042], ["Br", "8c", 0.2541, 0.2541, 0.2509], ["Cl", "2a", 0, 0, 0.0069]], "relaxed_in": "r²SCAN+rVV10", "starting_structure": "a calculated one from the Alexandria database"}, "values": {"electron_mass_mₑ": 7.9, "electron_masses_by_direction_mₑ": {"in the ab plane": 6.5, "along c": 13}, "electron_density_of_states_mass_mₑ": 7.7, "effective_density_of_conduction_states_at_300_K_per_cm3": 5.4e+20, "conduction_bottom_at": "zone-boundary point k = (0.5, 0, 0.5)", "distance_to_the_next_conduction_band_of_its_spin_eV": 0.0, "distance_to_the_conduction_bottom_of_the_other_spin_eV": 0.48, "hole_mass_mₑ": "over 50", "hole_masses_by_direction_mₑ": {"in the ab plane": "over 50", "along c": "over 50"}, "hole_density_of_states_mass_mₑ": 23, "effective_density_of_valence_states_at_300_K_per_cm3": 2.7e+21, "valence_top_at": "zone-boundary point k = (0.5, 0.5, 0.5)", "distance_to_the_next_valence_band_of_its_spin_eV": 2.39, "distance_to_the_valence_top_of_the_other_spin_eV": 2.41}, "ground_state": {"method": "r²SCAN+rVV10", "program": "dft", "energy_above_hull_meV_per_atom": 3, "magnetic_order": "ferromagnetic", "kind_of_order_is_decided_in_this_method": false}, "notes_on_the_results": {"notes": ["The valence band comes within 0.02 eV of its top at the zone-boundary point k = (0.5, 0, 0.5) too.", "Holes, whose edge lies at the zone-boundary point k = (0.5, 0.5, 0.5): 2300 mₑ in the ab plane and 2500 along c, with a harmonic mean of 2400. Their band comes within 0.02 eV of that edge at the zone-boundary point k = (0.5, 0, 0.5), where the gap counts as direct. Their density-of-states mass, that of one band with both spins which would hold as many carriers as all their valleys do, is 22.8 mₑ. At the edge's own wavevector, the next band of its spin lies 2.74 eV lower. Among the states within 0.1 eV of the edge, that vertical distance falls to about 2.39 eV. The other spin's edge lies about 2.41 eV lower.", "The gap of these bands, 1.23 eV, is well under HSE06's, 3.31, so their edges may be other states than the real ones, or have other shapes.", "The remaining notes are on the crystal's structure and ground state.", "The ground state's moments on protactinium are the spins alone, without the orbital moments that spin–orbit coupling brings. The real moments on protactinium, and their order, may be quite different, or they may vanish.", "The magnetic order is undecided, since the lowest states are too close to rank with confidence. The spins lie 7.7 Å or more apart and hardly couple, so they would be paramagnetic at all but the lowest temperatures.", "The gap depends on the order: in r²SCAN+rVV10 and on the same k-points, another state, with opposed spins and no net moment, has a gap that is 0.06 eV wider."], "on_the_method": {"known_error": "We have no test on magnets or on bands as narrow as its electrons' and holes', whose masses depend strongly on the functional, and whose real carriers often hop as small polarons."}}, "run_times": {"this_property": ["r²SCAN+rVV10 single point with band energies, 5 runs (9 atoms, 128 k-points, spin-polarised): from 10 s (bands at 41 k-points) to 86 s (bands at 320 k-points) on 16 vCPUs, summing to 3.3 min.", "BoltzTraP2, band interpolation and Boltzmann transport (9 atoms, 9 bands, 187 irreducible k-points): 5 s on 4 vCPUs (Intel Xeon).", "Together these used 53 vCPU-minutes."]}}